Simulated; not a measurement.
{"step": "Ni(dmap)2* → Ni(CH3N(CH3)CHCH(CH3)O)(dmap)* + H*", "covered_by": "Si*, 4 in the cell, or 2.6 a nm²", "abbreviations": {"dmap": "1-dimethylamino-2-propoxide, C5H12NO"}, "face": "NiSi(111)", "about": "Part of a network of reactions for the thermal atomic layer deposition of NiSi on itself. The slab was cut from the crystal at rev-vdW-DF2's lattice (a = 5.156, b = 3.364, c = 5.600 Å), and is 8.2 Å thick, with its lowest 57% of atoms held and Ni and Si outermost. In rev-vdW-DF2 it had the lowest surface energy, by only 1 to 3%, of 39 endings of 9 low-index faces that aren't polar, each in its smallest cell, at chemical potentials midway between those of the film's equilibria with its two neighbouring solids. In rev-vdW-DF2's tests of this slab with Cl, CO and an adatom, a finer k-mesh than the energies' moved an energy of adsorption by up to 0.01 eV (0.8%), a wider cell (where the site was the same) by 0.009 eV (0.7%), and more held layers by 0.03 eV (2.3%), where the percentages are of those energies' mean size.", "method": "Plane-wave PAW DFT in our DFT code. rev-vdW-DF2 made the structures and vibrations, from starts that learned potentials proposed, and r²SCAN+rVV10, optB88-vdW and RPBE are single points on those structures. optB88-vdW is close kin to rev-vdW-DF2, so their agreement shows little. RPBE has no dispersion, so it binds large fragments too weakly, to the slab and to each other. A star marks what is adsorbed. Energies are electronic, with no zero-point energy unless they say so. PET-MAD ran with D3 dispersion. The slab is Ni56Si64, with its lowest 68 atoms held, in a cell of 1.54 nm² by 30 Å, with a dipole correction. Its k-mesh is 2×2 shifted for structures and 3×3 shifted for energies, which are extrapolated from a Gaussian smearing of 0.2 eV. Each energy had a search for lower electronic states. rev-vdW-DF2's also tested for a magnet, and the other methods have spin only where it found one. In a bond or a structure the slab's atoms are marked (s) and the layer's (l), and z is from the slab's highest atom under the layer alone. Atoms count as bonded within 1.22 times the sum of their covalent radii plus 0.1 Å, and hollows of different stacking aren't told apart. Wavenumbers are with the slab held still, so by the reduced mass the stretch of a bond to one of its atoms is too low, by up to about half where that atom is much the lighter. The layer is held still too, so the stretch of a heavy atom's bond to one of its light atoms can be several times too low. The layer serves as the surface. Its atoms stay near their places in the lowest arrangement found in which all touch the slab, and none of the slab's moves by over about 1.8 Å. Each energy is taken against that layer alone. Whatever the equation names is added to the whole layer. Whether such a layer would form, or last at a process's temperature, isn't tested here. Each reactant and product is at its lowest found, in a cell of its own with the whole layer. But Ni(dmap)2* was sought by landing the free molecule, so a lower form may lie behind a barrier. A path may pass through such a form, and the values still count from the given one.", "the_layer_alone_in_rev-vdW-DF2": {"copies_by_their_bonds": {"Si to 2 Ni and 3 Si": 4}}, "search": "The learned potential PET-MAD began 18 scans and 40 guesses with the bonds half made, and refined the lowest. DFT tried 2 of its lowest paths, and a lower one may exist. Moves between sites are taken to be faster than the step.", "known_errors": ["Against 15 barriers of small molecules on Ru, Rh, Ir and NiAl, derived from measurements (three are those of functionals that match molecular beams, one of them RPBE), the mean absolute error was 0.41 eV (46% of the mean size) in rev-vdW-DF2, 0.50 (55%) in r²SCAN+rVV10, 0.35 (39%) in optB88-vdW and 0.16 (18%) in RPBE. On average rev-vdW-DF2 put the 7 from the gas 0.56 eV (77%) too low, the 5 splittings on the surface 0.29 eV (31%) too low and the 3 recombinations 0.28 eV (22%) too high. In rev-vdW-DF2, 29 differences between them of over 0.2 eV (0.87 on average) were 58% off, and 86% had the right sign. So rev-vdW-DF2 missed our pass mark (0.2 eV and 25%, with differences under 50% off and 85% right in sign). RPBE met it. Trends between faces are barely tested. No measured case had a halogen, a precursor or a large ligand, or was on Mo or a silicide.", "In all 26 whole reactions that were checked against tabulated enthalpies (of metal halides, carbonyls and RuO₄), all four methods put the way from the gaseous precursor to the film too far uphill, by a mean 1.6 to 1.9 eV a molecule (47% to 57% of the mean size). Their spread doesn't show this error, and how it's shared among the steps is unknown.", "That check is of clean faces. Among spectators only two values were checked, water's binding among O on Ru and CO's barrier to burning among O on Rh (with 0.44 of a layer, against the measured 0.5), and the mean absolute error was 0.18 eV (20% of the mean size) in rev-vdW-DF2, 0.33 (37%) in r²SCAN+rVV10, 0.18 (21%) in optB88-vdW and 0.27 (30%) in RPBE. These are too few for a pass.", "A lower arrangement may exist. A fragment that is no step's reactant has seldom had such a start.", "Of 161 random states and tops on covered faces, a search twice as long from another seed found one lower by over 0.1 eV for 29 (18%), by 1.12 eV at most, and only a higher one for 25. It found one for 1 of the 2 that had none.", "In 14 random cases with no spin in the narrower cells, VASP's r²SCAN+rVV10 gave the saddles' heights over their two ends within 0.008 eV of this program's on average (1.0% of their mean size), and 0.04 eV at worst."], "outcome": "The top is a saddle that was converged on DFT's forces, with a negative curvature along its mode. DFT relaxations from its two sides gave the structures before and after it. Those could stop at 0.05 eV/Å, so either may be a shelf and no true minimum.", "top_above_the_reactants_eV": {"covered": {"rev-vdW-DF2": 2.17, "r²SCAN+rVV10": 2.28, "optB88-vdW": 2.24, "RPBE": 2.41, "range": "0.24 eV, 11% of their mean size (0.11 eV without RPBE)"}, "clean": {"rev-vdW-DF2": 2.13, "r²SCAN+rVV10": 2.24, "optB88-vdW": 2.23, "RPBE": 2.57}}, "top_above_the_free_molecule_eV": {"covered": {"rev-vdW-DF2": 0.33, "r²SCAN+rVV10": 0.23, "optB88-vdW": 0.2, "RPBE": 2.11, "range": "1.91 eV, 266% of their mean size (0.13 eV without RPBE)", "signs": "agree"}, "clean": {"rev-vdW-DF2": -2.58, "r²SCAN+rVV10": -2.83, "optB88-vdW": -2.64, "RPBE": -0.16}}, "rise_of_the_top_from_the_clean_face_eV": {"rev-vdW-DF2": 2.91, "r²SCAN+rVV10": 3.06, "optB88-vdW": 2.84, "RPBE": 2.27, "range": "0.79 eV, 29% of their mean size (0.22 eV without RPBE)", "signs": "agree"}, "rates": {"about": "By transition-state theory, at kT/h over the highest in free energy of the top and the two sides, with no tunnelling, diffusion or count of equivalent paths. Where two fragments meet, a constant is per site, and is to be multiplied by both coverages. The adsorbate's atoms vibrate harmonically on a rigid slab, with imaginary modes and those under 50 cm⁻¹ raised to that, which understates the entropy of what is loosely bound. They leave out the layer's own vibrations and the entropy of its arrangements. The products apart have no energy here, so no rise to them is counted.", "°C": [200, 300, 400], "forward": {"rev-vdW-DF2_zero_point_change_to_the_top_eV": -0.23, "rev-vdW-DF2_prefactor_over_the_top_at_300_°C_per_s": "2.7e+12", "log10_rate_constant_per_s": {"rev-vdW-DF2": [-8.3, -4.7, -2.1], "r²SCAN+rVV10": [-9.5, -5.6, -2.9], "optB88-vdW": [-9.1, -5.3, -2.6], "RPBE": [-10.9, -6.8, -3.8], "range": [2.6, 2.1, 1.7], "range_without_RPBE": [1.2, 0.9, 0.8]}}, "from_the_gas": {"about": "Of an ideal gas that is trapped at every collision, and then either leaves or takes this step, on 15 sites a nm².", "collisions_per_site_and_s_at_10_Pa": [5000.0, 4500.0, 4200.0], "log10_chance_per_collision": {"rev-vdW-DF2": [-7.9, -7.4, -7.0], "r²SCAN+rVV10": [-6.8, -6.5, -6.2], "optB88-vdW": [-6.5, -6.2, -6.0], "RPBE": [-26.8, -23.0, -20.3], "range": [20.3, 16.8, 14.3], "range_without_RPBE": [1.4, 1.2, 1.0]}}}, "in_rev-vdW-DF2": {"apart": {"Ni(dmap)2*": "O to 1 Si"}, "along_the_path": {"before": {"eV_against_the_top_on_the_structures_mesh": -2.16, "parting_C9–H10_Å": 1.1, "bonded": "O to 1 Si"}, "top": {"eV_against_the_top_on_the_structures_mesh": 0.0, "parting_C9–H10_Å": 1.83, "bonded": "O to 1 Si; H to 1 Ni and 1 Si"}, "after": {"eV_against_the_top_on_the_structures_mesh": -1.06, "parting_C9–H10_Å": 2.97, "bonded": "O to 1 Si; C to 1 Si; H to 1 Ni and 1 Si"}}, "at_the_top": {"bonds_to_the_slab_Å": {"O8–Si(l)": [1.77], "H10–Ni(s)": [1.63], "H10–Si(s)": [1.82]}, "own_bonds_Å": {"C2–C6": 1.53, "Ni1–O8": 1.95, "C6–O8": 1.48, "C6–C9": 1.5, "Ni1–N12": 1.97, "C9–N12": 1.49, "N12–C13": 1.5, "N12–C17": 1.49, "C21–C25": 1.52, "Ni1–O27": 1.81, "C25–O27": 1.41, "C25–C28": 1.52, "Ni1–N31": 1.95, "C28–N31": 1.5, "N31–C32": 1.48, "N31–C36": 1.49}, "bader_charge_e": -0.51, "bader_charges_e": {"Ni1": 0.86, "C2": 0.02, "C6": 0.39, "O8": -1.25, "C9": 0.13, "N12": -0.9, "C13": 0.27, "C17": 0.27, "C21": 0.03, "C25": 0.55, "O27": -1.0, "C28": 0.28, "N31": -0.92, "C32": 0.29, "C36": 0.27}, "work_function_eV": {"the_layer_alone": 4.86, "with_it": 3.56}, "wavenumbers_cm-1": "402i 22 38 50 50 68 83 99 123 141 161 169 192 201 218 223 238 247 255 267 276 285 289 301 308 329 336 364 391 410 432 462 484 505 517 534 549 597 650 664 728 766 787 820 860 877 902 912 929 944 969 980 990 1004 1055 1061 1067 1071 1082 1087 1122 1134 1162 1164 1171 1197 1206 1219 1251 1268 1290 1294 1308 1311 1342 1347 1357 1368 1385 1401 1408 1416 1420 1423 1426 1430 1430 1434 1435 1442 1446 1448 1453 1458 2767 2821 2900 2907 2910 2913 2928 2933 2937 2961 2974 2999 3003 3005 3007 3007 3016 3023 3030 3039 3049 3054 3077", "structure_Å": "Ni1 0.00 0.00 3.63; C2 2.96 1.45 3.52; H3 2.95 2.49 3.17; H4 4.00 1.17 3.75; H5 2.36 1.39 4.45; C6 2.40 0.54 2.43; H7 2.97 0.80 1.51; O8 0.99 0.92 2.21; C9 2.42 -0.95 2.60; H10 2.99 -1.56 0.97; H11 3.41 -1.36 2.85; N12 1.40 -1.38 3.59; C13 2.04 -1.49 4.94; H14 2.54 -0.55 5.20; H15 2.79 -2.30 4.91; H16 1.26 -1.71 5.67; C17 0.81 -2.71 3.28; H18 1.61 -3.46 3.20; H19 0.26 -2.66 2.33; H20 0.12 -2.97 4.09; C21 -1.79 -0.54 7.14; H22 -1.85 -1.62 7.30; H23 -2.63 -0.06 7.66; H24 -0.85 -0.17 7.57; C25 -1.83 -0.25 5.64; H26 -2.81 -0.60 5.25; O27 -0.77 -0.91 4.99; C28 -1.68 1.23 5.34; H29 -2.57 1.84 5.59; H30 -0.81 1.63 5.90; N31 -1.37 1.37 3.89; C32 -0.93 2.75 3.60; H33 -1.73 3.46 3.89; H34 -0.01 2.97 4.16; H35 -0.73 2.87 2.52; C36 -2.58 1.07 3.08; H37 -2.37 1.27 2.02; H38 -3.41 1.72 3.39; H39 -2.87 0.01 3.19; Si(l) 0.52 0.63 0.53; Ni(s) 3.67 -1.67 -0.51; Si(s) 1.40 -1.56 0.08"}}, "notes": ["Ni(dmap)2* is bound differently on the clean face (Ni to 2 Ni and 3 Si; O to 1 Si (×2)), so the two faces' values are of unlike states.", "Ni(dmap)2* is taken as it lands from the gas, with no full bond from its Ni to the slab. A form with one may be much lower, and may be the one in which it lands on another face.", "The two faces' tops are bound in unlike ways, so their difference includes a change of path."], "notes_on_the_results": {"doubts": ["In rev-vdW-DF2 1 of 6 starts of Ni(dmap)2* on the clean face didn't stay as they were. The lowest of those became Ni(dmap)* + dmap*, 0.53 eV above the given state, which may be short-lived."]}, "run_times": ["a search for a fragment's layers with the learned potential PET-MAD (148 atoms): 4,664 s on 16 vCPUs (AMD EPYC).", "anneals by molecular dynamics, and relaxations with a learned potential, and not DFT (124 atoms): 151 s on one shared H100.", "relaxations with a learned potential, and not DFT (124 atoms): 2 s on one shared H100.", "rev-vdW-DF2 relaxation of a slab in our DFT code, 2 runs (124 atoms): 128 to 141 s each on 16 vCPUs (AMD EPYC).", "rev-vdW-DF2 single point on a slab in our DFT code, with a search for lower electronic states, 3 runs (124 atoms): 108 to 1,110 s each on 16 vCPUs (AMD EPYC, Intel Xeon).", "a search for a fragment's poses with the learned potential PET-MAD (163 atoms): 1,815 s on 16 vCPUs (Intel Xeon).", "a search for a step's saddles with the learned potential PET-MAD (163 atoms): 2,301 s on 16 vCPUs (Intel Xeon).", "rev-vdW-DF2 search for a saddle and its ends in our DFT code, with the learned potential PET-MAD choosing the steps (163 atoms): 1,611 s on 16 vCPUs (AMD EPYC).", "r²SCAN+rVV10 single point on a slab in our DFT code, with a search for lower electronic states, 2 runs (124 to 163 atoms): 815 to 975 s each on 16 vCPUs (Intel Xeon).", "optB88-vdW single point on a slab in our DFT code, with a search for lower electronic states, 2 runs (124 to 163 atoms): 136 to 175 s each on 16 vCPUs (AMD EPYC).", "RPBE single point on a slab in our DFT code, with a search for lower electronic states, 2 runs (124 to 163 atoms): 50 to 305 s each on 16 vCPUs (AMD EPYC, Intel Xeon).", "a run of our DFT code that needed more memory (163 atoms): 2,760 s on 16 vCPUs (Intel Xeon).", "rev-vdW-DF2 single point on a slab in our DFT code, with a search for lower electronic states (163 atoms): 551 s on 32 vCPUs (AMD EPYC).", "rev-vdW-DF2 force constants of an adsorbate by finite differences in our DFT code, 7 runs (163 atoms): 1,197 to 4,045 s each on 16 vCPUs (AMD EPYC, Intel Xeon)."]}